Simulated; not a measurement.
{"formula": "Rb3Nb2AsSe11", "space_group": "Cc", "property": "the gap in a hybrid made for molecules, with unscreened exchange at long range", "method": {"name": "a long-range corrected hybrid, starting from the crystal as relaxed in r²SCAN+rVV10", "program": "dft", "settings": {"hybrid": "LC-wPBE"}, "run_in": "LC-ωPBE", "as_run": ["The DFT code calculated the crystal as relaxed in r²SCAN+rVV10, with no atom moved, in LC-ωPBE, which has no exact exchange at short range and 100% at long range, on PBE."], "in_general": "CAM-B3LYP (Yanai et al., 2004) and LC-ωPBE (Vydrov and Scuseria, 2006) lack a crystal's screening. Spin–orbit coupling and zero-point motion are left out. Allowing for those, in our tests CAM-B3LYP's gaps were 1 to 3 eV too wide in semiconductors and main-group oxides, and LC-ωPBE's 4 to 5, reaching 5 and 7 with partly filled d shells. CAM-B3LYP was within about 1 eV in alkali halides and alkaline-earth fluorides. The DFT code gives the levels and the moments. Our own scripts find the band edges, taking levels between the k-mesh's points from a like hybrid of shorter range."}, "notes": ["The DFT code calculated the crystal as relaxed in r²SCAN+rVV10, with no atom moved, in LC-ωPBE, which has no exact exchange at short range and 100% at long range, on PBE."], "structure": {"cell": {"a": 15.099, "b": 13.216, "c": 10.045, "beta": 99.97}, "sites": [["Rb", "4a", 0, 0.0676, 0], ["Rb", "4a", 0.1114, 0.4211, 0.7562], ["Rb", "4a", 0.2482, 0.0783, 0.6703], ["Nb", "4a", 0.1993, 0.2283, 0.2735], ["Nb", "4a", 0.3822, 0.2957, 0.0871], ["As", "4a", 0.4641, 0.1577, 0.8219], ["Se", "4a", 0.0334, 0.168, 0.6738], ["Se", "4a", 0.0882, 0.3101, 0.0775], ["Se", "4a", 0.1176, 0.343, 0.4311], ["Se", "4a", 0.1298, 0.0792, 0.3315], ["Se", "4a", 0.2028, 0.2056, 0.0145], ["Se", "4a", 0.296, 0.4635, 0.0263], ["Se", "4a", 0.3052, 0.4059, 0.2493], ["Se", "4a", 0.3307, 0.2514, 0.4792], ["Se", "4a", 0.3679, 0.1613, 0.2927], ["Se", "4a", 0.3948, 0.3198, 0.8294], ["Se", "4a", 0.3943, 0.1, 0.0102]], "relaxed_in": "r²SCAN+rVV10", "starting_structure": "a measured one from the Crystallography Open Database"}, "values": {"band_gap_by_LC-ωPBE_in_eV": 6.51}, "notes_on_the_results": {"notes": ["Band gap (LC-ωPBE): 6.51 eV, indirect, from Γ to a point near k = (0.88, 0.06, −0.54). The least direct gap is 6.60 eV, at a point near k = (0.67, 0, 0.42). r²SCAN+rVV10's own gap is 1.43 eV, and its least direct gap is 1.50 eV. Here k is in the reciprocal axes of the conventional cell."]}, "run_times": {"this_calculation": ["LC-ωPBE single point (34 atoms, 8 k-points): 4.2 min on 32 vCPUs (AMD EPYC).", "The DFT code, double-range-separated hybrid single point with band energies (34 atoms, 8 k-points, bands at 5 k-points): 11 min on 32 vCPUs (Intel Xeon).", "Together these used 8.2 vCPU-hours."]}}